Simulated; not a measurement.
{"material": "IrTe₂ on AlGaAs₂(001)", "family": "metallic compounds on III–V and II–VI semiconductors", "design": {"semiconductor": "AlGaAs2", "face": "(001)", "contact": "IrTe2"}, "name": "IrTe₂ on AlGaAs₂(001)", "semiconductor": "AlGaAs2", "semiconductor_face": "(001)", "contact": "IrTe2", "contact_structure": "relaxed from COD 9009106", "contact_space_group": "P-3m1", "spin": "none, so any magnetic order is left out", "terminating_element": null, "segregated_element": null, "method": "Periodic cells of alternating semiconductor and contact, each with two interfaces and its own orientation of the contact, which takes the strain. The learned potential PET-MAD chose each cell's endings and arrangement. Our DFT code then relaxed all but the semiconductor's middle in r²SCAN (PAW, 480 eV). A barrier joins r²SCAN's Fermi level to the bulk's HSE06 band edges through the electrostatic potential in that middle, with spin–orbit coupling in the valence edge. It and the interface energy are means of the cell's two interfaces. The interface energy is against the bulk semiconductor and the strained contact, whose strain energy is the learned potential's, at the chemical potentials given, which are in the middle of any range that is left free, and against the pure element for any added atoms. That with no reservoir has each cell at the potentials that favour it least, of those that the two crystals allow with the difference between the two mixed elements held as given. A relaxation has settled once its forces are under 0.12 eV/Å and the next step promises under 0.03 eV, or once they are under 0.35 eV/Å and two steps have gained under 0.03 eV.", "check_against_measurements": {"summary": "This method failed its comparison with measurements on such contacts. Against 47 published barriers of cleanly laid contacts on III–V crystals, nearly all pure metals and two on an antimony-covered face, it was 0.30 eV off (root mean square), and 0.19 eV too low on average. The difference between two contacts on one crystal was 0.22 eV off, which is worse than the 0.17 eV of predicting none, though the difference between two semiconductors under one metal did beat that. These compounds, the ordered alloys and interface energies are unchecked. So these values are this method's, and aren't known to be a real contact's.", "properties": {}}, "notes": ["arsenic's chemical potential is against its layers as r²SCAN relaxed them, which lie much further apart than in grey arsenic", "every interface is clean and at 0 K; the search lets the outer 3 to 4 Å of each crystal mix, which for a reactive metal can take up most or all of the contact, as that may be only 11 Å thick", "the search is short and can miss the lowest arrangement, and the barriers have no image lowering or band bending", "the k-mesh is shifted to leave out the zone's centre, so states at a band's very edge aren't sampled; a negative barrier means that the Fermi level lies in the band, and its size is rough", "VASP supplied the band edges' small steps from the k-mesh to the true extrema, and the spin–orbit shift", "the two mixed elements' chemical potentials differ as the energies of formation of AlAs and GaAs do, or as nearly as the contact allows", "AlGaAs₂ is an ordered crystal, which stands for the alloy with equal parts", "a parent compound's calculated gap is 0.2 to 0.4 eV too narrow, so this crystal's is probably narrower than the real alloy's"], "caution": "Some of these results are doubtful; see the notes after them.", "electron_barrier_eV": 1.05, "hole_barrier_eV": 0.69, "hse06_band_gap_eV": 1.74, "interface_energy_J_per_m2": 0.7, "interface_energy_with_no_reservoir_J_per_m2": 1.05, "values_are": "means over the cells", "cells_without_a_result": 0, "barrier_standard_error_eV": 0.08, "barrier_standard_error_is": "from the 0.14 eV by which such a contact's cells usually scatter", "chemical_potentials_against_the_elements_eV": {"Al": -0.79, "Ga": -0.45, "As": -0.45, "Ir": -0.46, "Te": -0.23}, "cells": [{"contact_face": "(01-11)", "contact_strains_percent": [6.9, -2.6], "area_angstrom2": 80.6, "formula": "Al20As40Ga26Ir14Te30", "electron_barrier_eV": 1.09, "hole_barrier_eV": 0.65, "interface_energy_J_per_m2": 0.62, "rough_electron_barriers_at_the_semiconductors_upper_and_lower_faces_from_the_field_in_its_middle_eV": [1.16, 1.01], "k_mesh": [4, 4, 1], "largest_force_eV_per_angstrom": 0.107, "relaxation_settled": true, "thickest_mixed_layer_angstrom": 0.8, "contact_atoms": 44, "contact_atoms_over_3.6_angstrom_from_the_semiconductors": 26, "structure_from_the_learned_potential": {"lattice_angstrom": [[4.015, 8.029, 0.0], [-8.029, 4.015, 0.0], [-1.051, -0.938, 38.874]], "species": ["Ir", "Ir", "Ir", "Te", "Te", "Te", "Te", "Te", "Te", "Te", "Ir", "Te", "Te", "Ir", "Ir", "Ga", "Ga", "Ga", "Ga", "Ga", "As", "As", "As", "As", "As", "Al", "Al", "Al", "Al", "Al", "As", "As", "As", "As", "As", "Ga", "Ga", "Ga", "Ga", "Ga", "As", "As", "As", "As", "As", "Al", "Al", "Al", "Al", "Al", "As", "As", "As", "As", "As", "Ga", "Ga", "Ga", "Ga", "Ga", "As", "As", "As", "As", "As", "Al", "Al", "Al", "Al", "Al", "As", "As", "As", "As", "As", "Ga", "Ga", "Ga", "Ga", "Ga", "As", "As", "As", "As", "As", "Al", "Al", "Al", "Al", "Al", "As", "As", "As", "As", "As", "Ga", "Ga", "Ga", "Ga", "Ga", "Te", "Te", "Ir", "Ir", "Te", "Te", "Te", "Te", "Ga", "Te", "Te", "Ir", "Ir", "Ir", "Te", "Te", "Te", "Te", "Te", "Te", "Te", "Ir", "Ir", "Ir", "Te", "Te", "Te", "Te", "Te", "Te"], "cartesian_positions_angstrom": [[2.202, 5.892, -17.87], [-5.812, 3.303, -17.917], [-1.856, 4.58, -17.899], [3.647, 8.178, -17.727], [-4.379, 5.535, -17.556], [-0.304, 6.768, -17.526], [-1.986, 4.535, -15.284], [2.339, 5.932, -15.223], [-5.861, 3.396, -15.261], [-2.707, 7.833, -15.053], [-0.368, 0.226, -15.008], [1.006, 2.528, -14.822], [1.047, 9.039, -14.829], [-4.386, 5.673, -14.784], [-0.266, 6.566, -14.772], [0.085, 4.614, -13.084], [-4.01, 7.414, -12.787], [-0.096, 0.083, -12.666], [-4.112, 4.558, -12.631], [0.051, 7.724, -12.624], [-1.954, 4.051, -11.525], [2.022, 4.1, -11.483], [-2.026, 7.981, -11.328], [-6.084, 4.01, -11.296], [2.001, 8.003, -11.171], [-2.024, 2.102, -9.974], [-6.086, 6.103, -9.978], [-1.978, 5.969, -9.936], [-2.029, 10.003, -9.913], [2.079, 5.966, -9.861], [-4.036, 6.032, -8.57], [-4.015, 2.029, -8.542], [-0.028, 2.053, -8.531], [0.021, 5.983, -8.512], [-3.981, 10.021, -8.454], [0.019, 8.028, -7.122], [-4.042, 4.036, -7.114], [-0.0, 0.028, -7.098], [-3.995, 7.997, -7.074], [-0.006, 4.018, -7.058], [-6.028, 4.023, -5.669], [2.017, 4.008, -5.659], [2.01, 8.033, -5.675], [-2.032, 4.017, -5.67], [-1.98, 8.023, -5.671], [-2.007, 10.037, -4.256], [-6.022, 6.022, -4.256], [2.007, 6.022, -4.256], [-2.007, 2.007, -4.256], [-2.007, 6.022, -4.256], [0.0, 10.037, -2.844], [-4.015, 6.022, -2.844], [-4.015, 10.037, -2.844], [0.0, 2.007, -2.844], [0.0, 6.022, -2.844], [-4.015, 4.015, -1.422], [-4.015, 8.029, -1.422], [0.0, 0.0, -1.422], [0.0, 4.015, -1.422], [0.0, 8.029, -1.422], [-6.022, 4.015, 0.0], [2.007, 4.015, 0.0], [2.007, 8.029, 0.0], [-2.007, 4.015, 0.0], [-2.007, 8.029, 0.0], [-2.007, 10.037, 1.411], [-6.022, 6.022, 1.411], [2.007, 6.022, 1.411], [-2.007, 2.007, 1.411], [-2.007, 6.022, 1.411], [0.0, 10.037, 2.822], [-4.015, 6.022, 2.822], [-4.015, 10.037, 2.822], [0.0, 2.007, 2.822], [0.0, 6.022, 2.822], [-4.015, 4.015, 4.245], [-4.015, 8.029, 4.245], [0.0, 0.0, 4.245], [0.0, 4.015, 4.245], [0.0, 8.029, 4.245], [-6.01, 3.956, 5.644], [1.983, 4.026, 5.688], [1.99, 8.069, 5.635], [-1.994, 4.026, 5.735], [-1.985, 8.015, 5.67], [-6.044, 5.955, 7.014], [1.9, 6.103, 7.048], [-1.968, 9.998, 7.096], [-2.013, 1.98, 7.128], [-1.981, 6.065, 7.15], [-4.084, 9.999, 8.345], [-4.064, 6.064, 8.46], [0.04, 1.832, 8.508], [-3.992, 2.025, 8.622], [-0.008, 6.117, 8.656], [-4.905, 8.07, 9.627], [0.639, 3.924, 9.644], [-3.661, 4.146, 9.89], [-3.588, 11.809, 9.891], [0.019, 8.129, 10.332], [-0.595, 3.55, 12.005], [-4.205, 8.791, 12.102], [-3.098, 11.217, 12.192], [-3.183, 4.416, 12.233], [-0.662, 10.276, 12.36], [2.329, 8.06, 12.328], [-1.943, 6.759, 12.453], [-5.68, 5.422, 12.525], [1.221, 5.447, 12.724], [-3.253, 11.366, 14.937], [-3.194, 4.654, 14.98], [-1.718, 6.921, 15.1], [2.239, 8.259, 15.1], [-5.747, 5.562, 15.186], [-4.249, 7.789, 15.435], [-0.264, 9.169, 15.322], [-0.264, 2.442, 15.406], [0.814, 5.982, 15.24], [-1.77, 7.081, 17.768], [2.212, 8.426, 17.756], [-5.79, 5.7, 17.844], [-4.295, 7.96, 18.052], [-0.318, 9.359, 18.016], [-0.306, 2.59, 18.054], [1.186, 4.798, 18.358], [-2.837, 10.246, 18.291], [-2.833, 3.548, 18.308], [-4.334, 8.161, 20.677], [-0.35, 9.425, 20.662], [-0.373, 2.727, 20.726]]}, "structure_relaxed_in_r2scan": {"lattice_angstrom": [[4.015, 8.029, 0.0], [-8.029, 4.015, 0.0], [-1.026, -1.05, 38.819]], "species": ["Ir", "Ir", "Ir", "Te", "Te", "Te", "Te", "Te", "Te", "Te", "Ir", "Te", "Te", "Ir", "Ir", "Ga", "Ga", "Ga", "Ga", "Ga", "As", "As", "As", "As", "As", "Al", "Al", "Al", "Al", "Al", "As", "As", "As", "As", "As", "Ga", "Ga", "Ga", "Ga", "Ga", "As", "As", "As", "As", "As", "Al", "Al", "Al", "Al", "Al", "As", "As", "As", "As", "As", "Ga", "Ga", "Ga", "Ga", "Ga", "As", "As", "As", "As", "As", "Al", "Al", "Al", "Al", "Al", "As", "As", "As", "As", "As", "Ga", "Ga", "Ga", "Ga", "Ga", "As", "As", "As", "As", "As", "Al", "Al", "Al", "Al", "Al", "As", "As", "As", "As", "As", "Ga", "Ga", "Ga", "Ga", "Ga", "Te", "Te", "Ir", "Ir", "Te", "Te", "Te", "Te", "Ga", "Te", "Te", "Ir", "Ir", "Ir", "Te", "Te", "Te", "Te", "Te", "Te", "Te", "Ir", "Ir", "Ir", "Te", "Te", "Te", "Te", "Te", "Te"], "cartesian_positions_angstrom": [[2.209, 5.952, -17.839], [-5.842, 3.32, -17.872], [-1.842, 4.636, -17.853], [3.652, 8.235, -17.735], [-4.374, 5.567, -17.583], [-0.304, 6.843, -17.568], [-1.967, 4.524, -15.259], [2.36, 5.902, -15.203], [-5.857, 3.358, -15.227], [-2.734, 7.837, -14.984], [-0.359, 0.221, -14.998], [1.034, 2.511, -14.864], [1.105, 9.054, -14.81], [-4.387, 5.652, -14.808], [-0.242, 6.587, -14.804], [0.082, 4.653, -13.084], [-4.013, 7.368, -12.736], [-0.105, 0.066, -12.654], [-4.105, 4.602, -12.612], [0.028, 7.703, -12.627], [-1.941, 4.043, -11.524], [2.007, 4.091, -11.478], [-2.026, 7.969, -11.307], [-6.084, 4.003, -11.298], [1.978, 7.983, -11.175], [-2.018, 2.088, -9.977], [-6.088, 6.09, -9.975], [-1.97, 5.954, -9.927], [-2.027, 10.002, -9.911], [2.076, 5.954, -9.858], [-4.036, 6.027, -8.569], [-4.011, 2.025, -8.541], [-0.029, 2.041, -8.523], [0.025, 5.976, -8.499], [-3.98, 10.018, -8.451], [0.018, 8.025, -7.123], [-4.042, 4.032, -7.115], [-0.002, 0.022, -7.096], [-3.995, 7.992, -7.077], [-0.006, 4.009, -7.055], [-6.028, 4.021, -5.672], [2.017, 4.007, -5.663], [2.007, 8.033, -5.677], [-2.033, 4.016, -5.673], [-1.983, 8.023, -5.675], [-2.007, 10.037, -4.256], [-6.022, 6.022, -4.256], [2.007, 6.022, -4.256], [-2.007, 2.007, -4.256], [-2.007, 6.022, -4.256], [0.0, 10.037, -2.844], [-4.015, 6.022, -2.844], [-4.015, 10.037, -2.844], [0.0, 2.007, -2.844], [0.0, 6.022, -2.844], [-4.015, 4.015, -1.422], [-4.015, 8.029, -1.422], [0.0, 0.0, -1.422], [0.0, 4.015, -1.422], [0.0, 8.029, -1.422], [-6.022, 4.015, 0.0], [2.007, 4.015, 0.0], [2.007, 8.029, 0.0], [-2.007, 4.015, 0.0], [-2.007, 8.029, 0.0], [-2.007, 10.037, 1.411], [-6.022, 6.022, 1.411], [2.007, 6.022, 1.411], [-2.007, 2.007, 1.411], [-2.007, 6.022, 1.411], [0.0, 10.037, 2.822], [-4.015, 6.022, 2.822], [-4.015, 10.037, 2.822], [0.0, 2.007, 2.822], [0.0, 6.022, 2.822], [-4.015, 4.015, 4.245], [-4.015, 8.029, 4.245], [0.0, 0.0, 4.245], [0.0, 4.015, 4.245], [0.0, 8.029, 4.245], [-6.013, 3.977, 5.639], [1.98, 4.033, 5.686], [1.993, 8.079, 5.627], [-1.992, 4.043, 5.712], [-1.994, 8.027, 5.657], [-6.047, 5.968, 7.03], [1.91, 6.117, 7.05], [-1.978, 10.015, 7.078], [-1.988, 2.001, 7.103], [-1.988, 6.08, 7.137], [-4.072, 10.03, 8.347], [-4.056, 6.09, 8.463], [0.029, 1.868, 8.52], [-3.978, 2.082, 8.555], [-0.02, 6.164, 8.629], [-4.904, 8.096, 9.613], [0.639, 3.989, 9.64], [-3.677, 4.163, 9.903], [-3.575, 11.846, 9.908], [0.053, 8.236, 10.265], [-0.6, 3.678, 11.998], [-4.158, 8.81, 12.061], [-3.094, 11.249, 12.211], [-3.247, 4.46, 12.248], [-0.663, 10.275, 12.33], [2.31, 8.013, 12.391], [-2.024, 6.773, 12.516], [-5.713, 5.462, 12.517], [1.289, 5.454, 12.751], [-3.254, 11.351, 14.947], [-3.222, 4.626, 15.003], [-1.748, 6.878, 15.137], [2.242, 8.26, 15.143], [-5.763, 5.573, 15.17], [-4.251, 7.8, 15.422], [-0.291, 9.183, 15.36], [-0.268, 2.471, 15.393], [0.813, 5.99, 15.249], [-1.751, 7.015, 17.815], [2.227, 8.369, 17.8], [-5.776, 5.637, 17.863], [-4.287, 7.872, 18.061], [-0.301, 9.277, 18.036], [-0.273, 2.518, 18.049], [1.213, 4.728, 18.324], [-2.833, 10.148, 18.243], [-2.806, 3.457, 18.269], [-4.305, 8.08, 20.685], [-0.359, 9.418, 20.661], [-0.353, 2.684, 20.739]]}}, {"contact_face": "(10-10)", "contact_strains_percent": [2.4, -4.4], "area_angstrom2": 64.5, "formula": "Al16As32Ga21Ir9Te23", "electron_barrier_eV": 1.11, "hole_barrier_eV": 0.63, "interface_energy_J_per_m2": 0.74, "k_mesh": [6, 2, 1], "largest_force_eV_per_angstrom": 0.072, "relaxation_settled": true, "thickest_mixed_layer_angstrom": 0.8, "contact_atoms": 32, "contact_atoms_over_3.6_angstrom_from_the_semiconductors": 19, "structure_from_the_learned_potential": {"lattice_angstrom": [[4.015, 4.015, 0.0], [-8.029, 8.029, 0.0], [3.619, -4.368, 37.503]], "species": ["Ir", "Ir", "Ir", "Te", "Te", "Te", "Ga", "Te", "Te", "Ga", "Ga", "Ga", "Ga", "As", "As", "As", "As", "Al", "Al", "Al", "Al", "As", "As", "As", "As", "Ga", "Ga", "Ga", "Ga", "As", "As", "As", "As", "Al", "Al", "Al", "Al", "As", "As", "As", "As", "Ga", "Ga", "Ga", "Ga", "As", "As", "As", "As", "Al", "Al", "Al", "Al", "As", "As", "As", "As", "Ga", "Ga", "Ga", "Ga", "As", "As", "As", "As", "Al", "Al", "Al", "Al", "As", "As", "As", "As", "Ga", "Ga", "Ga", "Ga", "Te", "Te", "Te", "Te", "Te", "Te", "Ir", "Ir", "Ir", "Te", "Te", "Te", "Te", "Te", "Te", "Ir", "Ir", "Ir", "Te", "Te", "Te", "Te", "Te", "Te"], "cartesian_positions_angstrom": [[-4.447, 11.46, -16.737], [-1.884, 8.614, -16.681], [0.95, 6.146, -16.538], [-0.588, 1.877, -15.791], [-6.065, 7.051, -15.835], [-3.586, 4.549, -15.393], [-2.984, 7.302, -14.976], [-0.234, 5.361, -14.243], [-4.847, 10.651, -14.168], [-4.038, 8.204, -12.933], [0.056, 7.644, -12.849], [0.083, 3.238, -12.576], [-0.11, 0.658, -12.58], [-1.982, 8.086, -11.48], [-5.996, 8.073, -11.424], [-2.019, 3.945, -11.371], [1.971, 4.039, -11.156], [-2.033, 6.044, -10.036], [-5.979, 6.049, -10.002], [-5.934, 10.011, -9.88], [1.917, 6.057, -9.82], [-3.999, 6.038, -8.558], [-3.933, 10.028, -8.507], [0.01, 2.0, -8.527], [-0.098, 6.036, -8.488], [-4.034, 4.038, -7.098], [-3.991, 8.025, -7.095], [-0.01, 4.005, -7.091], [-4.001, 12.05, -7.091], [-2.005, 8.033, -5.655], [-6.006, 8.03, -5.67], [2.01, 4.014, -5.674], [-2.02, 4.012, -5.671], [-2.007, 6.022, -4.256], [-2.007, 10.037, -4.256], [2.007, 2.007, -4.256], [2.007, 6.022, -4.256], [0.0, 6.022, -2.844], [-4.015, 6.022, -2.844], [-4.015, 10.037, -2.844], [0.0, 2.007, -2.844], [0.0, 8.029, -1.422], [-4.015, 8.029, -1.422], [0.0, 0.0, -1.422], [0.0, 4.015, -1.422], [-2.007, 8.029, 0.0], [-6.022, 8.029, 0.0], [2.007, 4.015, 0.0], [-2.007, 4.015, 0.0], [-2.007, 6.022, 1.411], [-2.007, 10.037, 1.411], [2.007, 2.007, 1.411], [2.007, 6.022, 1.411], [0.0, 6.022, 2.822], [-4.015, 6.022, 2.822], [-4.015, 10.037, 2.822], [0.0, 2.007, 2.822], [0.0, 8.029, 4.245], [-4.015, 8.029, 4.245], [0.0, 0.0, 4.245], [0.0, 4.015, 4.245], [-2.008, 8.042, 5.686], [-6.043, 8.057, 5.661], [2.033, 4.027, 5.711], [-2.006, 3.95, 5.646], [-2.045, 5.952, 6.997], [2.008, 2.007, 7.106], [-2.048, 10.095, 7.083], [-1.939, 2.015, 7.158], [-0.046, 5.962, 8.41], [-4.02, 6.047, 8.438], [-4.043, 9.929, 8.552], [0.088, 2.09, 8.656], [-0.717, 8.01, 9.536], [-3.157, 7.909, 9.822], [-3.997, 11.955, 9.893], [0.135, 4.216, 10.115], [2.277, 5.064, 11.507], [-6.448, 7.002, 11.816], [-3.78, 4.195, 11.92], [-3.354, 7.352, 12.55], [-0.836, 4.403, 12.722], [-6.013, 9.877, 12.275], [-1.04, 6.874, 13.725], [-3.785, 9.734, 13.662], [1.596, 3.962, 13.844], [-1.513, 9.189, 14.996], [-4.082, 11.925, 15.103], [1.23, 6.344, 15.0], [-4.779, 8.563, 15.883], [0.69, 3.102, 16.169], [-2.082, 5.94, 16.059], [-4.914, 10.773, 17.335], [0.231, 5.464, 17.268], [-2.547, 8.32, 17.271], [-2.61, 10.646, 18.586], [2.613, 5.133, 18.403], [-0.127, 7.873, 18.336], [-5.847, 9.926, 19.686], [-0.648, 4.629, 19.716], [-3.241, 7.451, 19.793]]}, "structure_relaxed_in_r2scan": {"lattice_angstrom": [[4.015, 4.015, 0.0], [-8.029, 8.029, 0.0], [3.654, -4.379, 37.529]], "species": ["Ir", "Ir", "Ir", "Te", "Te", "Te", "Ga", "Te", "Te", "Ga", "Ga", "Ga", "Ga", "As", "As", "As", "As", "Al", "Al", "Al", "Al", "As", "As", "As", "As", "Ga", "Ga", "Ga", "Ga", "As", "As", "As", "As", "Al", "Al", "Al", "Al", "As", "As", "As", "As", "Ga", "Ga", "Ga", "Ga", "As", "As", "As", "As", "Al", "Al", "Al", "Al", "As", "As", "As", "As", "Ga", "Ga", "Ga", "Ga", "As", "As", "As", "As", "Al", "Al", "Al", "Al", "As", "As", "As", "As", "Ga", "Ga", "Ga", "Ga", "Te", "Te", "Te", "Te", "Te", "Te", "Ir", "Ir", "Ir", "Te", "Te", "Te", "Te", "Te", "Te", "Ir", "Ir", "Ir", "Te", "Te", "Te", "Te", "Te", "Te"], "cartesian_positions_angstrom": [[-4.565, 11.458, -16.828], [-1.984, 8.612, -16.73], [0.823, 6.112, -16.596], [-0.693, 1.858, -15.873], [-6.246, 6.97, -15.789], [-3.69, 4.52, -15.428], [-3.071, 7.291, -15.022], [-0.312, 5.322, -14.276], [-4.773, 10.672, -14.19], [-4.022, 8.172, -12.879], [0.048, 7.607, -12.866], [0.07, 3.266, -12.542], [-0.081, 0.705, -12.569], [-1.965, 8.058, -11.448], [-6.0, 8.062, -11.4], [-2.038, 3.936, -11.352], [1.988, 4.04, -11.171], [-2.029, 6.026, -10.009], [-5.974, 6.034, -9.985], [-5.93, 10.018, -9.88], [1.921, 6.039, -9.811], [-3.998, 6.035, -8.54], [-3.934, 10.027, -8.5], [0.016, 2.002, -8.517], [-0.09, 6.026, -8.474], [-4.032, 4.032, -7.093], [-3.988, 8.024, -7.09], [-0.005, 3.999, -7.083], [-3.997, 12.049, -7.091], [-2.003, 8.033, -5.654], [-6.004, 8.031, -5.672], [2.015, 4.014, -5.673], [-2.018, 4.01, -5.671], [-2.007, 6.022, -4.256], [-2.007, 10.037, -4.256], [2.007, 2.007, -4.256], [2.007, 6.022, -4.256], [0.0, 6.022, -2.844], [-4.015, 6.022, -2.844], [-4.015, 10.037, -2.844], [0.0, 2.007, -2.844], [0.0, 8.029, -1.422], [-4.015, 8.029, -1.422], [0.0, 0.0, -1.422], [0.0, 4.015, -1.422], [-2.007, 8.029, 0.0], [-6.022, 8.029, 0.0], [2.007, 4.015, 0.0], [-2.007, 4.015, 0.0], [-2.007, 6.022, 1.411], [-2.007, 10.037, 1.411], [2.007, 2.007, 1.411], [2.007, 6.022, 1.411], [0.0, 6.022, 2.822], [-4.015, 6.022, 2.822], [-4.015, 10.037, 2.822], [0.0, 2.007, 2.822], [0.0, 8.029, 4.245], [-4.015, 8.029, 4.245], [0.0, 0.0, 4.245], [0.0, 4.015, 4.245], [-2.006, 8.05, 5.677], [-6.042, 8.058, 5.652], [2.034, 4.026, 5.695], [-2.005, 3.956, 5.638], [-2.033, 5.961, 6.991], [2.002, 2.01, 7.096], [-2.042, 10.101, 7.084], [-1.921, 2.01, 7.14], [-0.017, 5.948, 8.376], [-4.005, 6.067, 8.428], [-4.051, 9.96, 8.532], [0.087, 2.09, 8.661], [-0.697, 8.009, 9.454], [-3.127, 7.947, 9.765], [-4.015, 11.965, 9.916], [0.152, 4.221, 10.099], [2.275, 5.131, 11.542], [-6.427, 6.95, 11.784], [-3.824, 4.162, 11.887], [-3.354, 7.38, 12.488], [-0.875, 4.426, 12.682], [-6.054, 9.894, 12.397], [-1.069, 6.878, 13.748], [-3.743, 9.708, 13.668], [1.534, 4.066, 13.857], [-1.513, 9.195, 14.99], [-4.129, 11.915, 15.026], [1.216, 6.415, 15.011], [-4.819, 8.568, 15.822], [0.653, 3.163, 16.172], [-2.101, 5.985, 16.076], [-4.921, 10.75, 17.301], [0.237, 5.529, 17.285], [-2.627, 8.371, 17.246], [-2.679, 10.648, 18.606], [2.589, 5.101, 18.428], [-0.18, 7.899, 18.331], [-5.905, 9.932, 19.64], [-0.701, 4.624, 19.653], [-3.319, 7.419, 19.762]]}}, {"contact_face": "(10-11)", "contact_strains_percent": [6.9, -2.6], "area_angstrom2": 80.6, "formula": "Al20As35Ga20Ir12Te28", "electron_barrier_eV": 0.95, "hole_barrier_eV": 0.79, "interface_energy_J_per_m2": 0.74, "rough_electron_barriers_at_the_semiconductors_upper_and_lower_faces_from_the_field_in_its_middle_eV": [1.13, 0.78], "k_mesh": [4, 4, 1], "largest_force_eV_per_angstrom": 0.083, "relaxation_settled": true, "thickest_mixed_layer_angstrom": 0.0, "contact_atoms": 40, "contact_atoms_over_3.6_angstrom_from_the_semiconductors": 30, "structure_from_the_learned_potential": {"lattice_angstrom": [[4.015, 8.029, 0.0], [-8.029, 4.015, 0.0], [1.75, -4.717, 35.305]], "species": ["Te", "Te", "Te", "Te", "Te", "Ir", "Te", "Ir", "Ir", "Te", "Te", "Te", "Te", "Te", "Al", "Al", "Al", "Al", "Al", "As", "As", "As", "As", "As", "Ga", "Ga", "Ga", "Ga", "Ga", "As", "As", "As", "As", "As", "Al", "Al", "Al", "Al", "Al", "As", "As", "As", "As", "As", "Ga", "Ga", "Ga", "Ga", "Ga", "As", "As", "As", "As", "As", "Al", "Al", "Al", "Al", "Al", "As", "As", "As", "As", "As", "Ga", "Ga", "Ga", "Ga", "Ga", "As", "As", "As", "As", "As", "Al", "Al", "Al", "Al", "Al", "As", "As", "As", "As", "As", "Ga", "Ga", "Ga", "Ga", "Ga", "Te", "Te", "Te", "Te", "Te", "Ir", "Ir", "Te", "Te", "Te", "Te", "Te", "Te", "Ir", "Ir", "Ir", "Ir", "Te", "Te", "Te", "Te", "Te", "Te", "Ir", "Ir", "Ir"], "cartesian_positions_angstrom": [[1.42, 7.099, -15.568], [-5.963, 4.478, -15.214], [-2.175, 5.479, -14.704], [0.436, 3.328, -14.81], [0.408, 10.222, -14.71], [2.36, 5.955, -13.597], [-3.584, 8.9, -14.708], [-4.144, 4.329, -13.351], [-0.146, 4.957, -12.996], [1.759, 7.83, -11.751], [-2.031, 8.004, -11.622], [-2.162, 4.069, -11.582], [1.998, 4.148, -11.562], [-6.214, 3.991, -11.652], [-1.937, 1.874, -10.034], [-1.977, 9.987, -9.968], [1.988, 6.086, -9.817], [-5.989, 5.966, -9.968], [-2.028, 6.13, -9.876], [0.022, 2.011, -8.572], [-3.957, 1.984, -8.59], [-3.974, 10.06, -8.513], [-0.031, 6.021, -8.464], [-4.032, 6.039, -8.506], [-0.017, 4.006, -7.083], [-4.001, 3.995, -7.122], [0.003, 8.049, -7.081], [-3.998, 12.053, -7.09], [-4.025, 8.055, -7.08], [-6.002, 4.013, -5.682], [1.996, 4.012, -5.67], [2.018, 8.036, -5.673], [-2.017, 4.008, -5.671], [-2.009, 8.037, -5.669], [-2.007, 10.037, -4.256], [-6.022, 6.022, -4.256], [2.007, 6.022, -4.256], [-2.007, 2.007, -4.256], [-2.007, 6.022, -4.256], [0.0, 10.037, -2.844], [-4.015, 6.022, -2.844], [-4.015, 10.037, -2.844], [0.0, 2.007, -2.844], [0.0, 6.022, -2.844], [-4.015, 4.015, -1.422], [-4.015, 8.029, -1.422], [0.0, 0.0, -1.422], [0.0, 4.015, -1.422], [0.0, 8.029, -1.422], [-6.022, 4.015, 0.0], [2.007, 4.015, 0.0], [2.007, 8.029, 0.0], [-2.007, 4.015, 0.0], [-2.007, 8.029, 0.0], [-2.007, 10.037, 1.411], [-6.022, 6.022, 1.411], [2.007, 6.022, 1.411], [-2.007, 2.007, 1.411], [-2.007, 6.022, 1.411], [0.0, 10.037, 2.822], [-4.015, 6.022, 2.822], [-4.015, 10.037, 2.822], [0.0, 2.007, 2.822], [0.0, 6.022, 2.822], [-4.015, 4.015, 4.245], [-4.015, 8.029, 4.245], [0.0, 0.0, 4.245], [0.0, 4.015, 4.245], [0.0, 8.029, 4.245], [-6.026, 4.004, 5.667], [2.009, 4.008, 5.67], [2.006, 8.033, 5.675], [-2.0, 4.009, 5.67], [-2.008, 8.028, 5.679], [-6.024, 6.01, 7.074], [-1.987, 6.012, 7.081], [2.013, 6.02, 7.073], [-2.026, 10.038, 7.093], [-2.02, 2.011, 7.094], [-4.009, 5.979, 8.477], [0.001, 1.982, 8.495], [0.024, 6.042, 8.5], [-4.036, 2.052, 8.511], [-4.034, 10.009, 8.521], [0.02, 4.001, 9.875], [-3.935, 7.952, 9.903], [-0.042, 8.081, 9.912], [4.013, 8.015, 9.932], [-4.053, 4.038, 9.987], [-6.0, 8.016, 11.558], [-1.957, 4.12, 11.599], [-1.984, 7.974, 11.59], [1.99, 8.009, 11.62], [-6.092, 3.914, 11.709], [-1.683, 2.017, 13.175], [-6.748, 6.038, 13.224], [-3.601, 9.339, 14.539], [0.491, 4.117, 14.594], [-3.667, 2.846, 14.548], [-0.345, 0.688, 14.884], [-4.898, 5.821, 15.01], [-0.422, 7.365, 14.851], [-2.8, 7.117, 15.715], [-1.332, 9.526, 16.064], [-1.379, 2.896, 16.008], [-5.388, 8.185, 16.246], [-2.128, 5.092, 17.333], [1.83, 6.452, 17.328], [-6.18, 3.696, 17.351], [-3.293, 8.367, 17.976], [-3.275, 1.75, 17.743], [0.65, 3.114, 17.775], [-4.051, 3.995, 19.01], [-0.006, 5.413, 19.002], [-4.019, 10.681, 19.008]]}, "structure_relaxed_in_r2scan": {"lattice_angstrom": [[4.015, 8.029, 0.0], [-8.029, 4.015, 0.0], [2.02, -4.872, 35.141]], "species": ["Te", "Te", "Te", "Te", "Te", "Ir", "Te", "Ir", "Ir", "Te", "Te", "Te", "Te", "Te", "Al", "Al", "Al", "Al", "Al", "As", "As", "As", "As", "As", "Ga", "Ga", "Ga", "Ga", "Ga", "As", "As", "As", "As", "As", "Al", "Al", "Al", "Al", "Al", "As", "As", "As", "As", "As", "Ga", "Ga", "Ga", "Ga", "Ga", "As", "As", "As", "As", "As", "Al", "Al", "Al", "Al", "Al", "As", "As", "As", "As", "As", "Ga", "Ga", "Ga", "Ga", "Ga", "As", "As", "As", "As", "As", "Al", "Al", "Al", "Al", "Al", "As", "As", "As", "As", "As", "Ga", "Ga", "Ga", "Ga", "Ga", "Te", "Te", "Te", "Te", "Te", "Ir", "Ir", "Te", "Te", "Te", "Te", "Te", "Te", "Ir", "Ir", "Ir", "Ir", "Te", "Te", "Te", "Te", "Te", "Te", "Ir", "Ir", "Ir"], "cartesian_positions_angstrom": [[0.843, 7.035, -15.094], [-6.286, 4.566, -15.081], [-2.708, 5.663, -14.902], [0.086, 3.614, -14.633], [0.21, 10.33, -14.664], [2.296, 5.963, -13.39], [-3.77, 8.947, -14.615], [-4.366, 4.438, -13.333], [-0.643, 5.719, -13.358], [1.865, 7.825, -11.564], [-1.978, 7.856, -11.717], [-2.193, 4.151, -11.693], [1.973, 4.052, -11.514], [-6.302, 3.935, -11.562], [-1.878, 1.985, -10.066], [-1.891, 9.893, -10.01], [2.039, 5.962, -9.774], [-5.922, 5.95, -9.934], [-2.009, 6.057, -9.87], [0.063, 2.009, -8.562], [-3.902, 1.968, -8.602], [-3.899, 9.986, -8.52], [-0.004, 5.983, -8.451], [-3.985, 6.01, -8.46], [0.002, 3.979, -7.064], [-3.982, 3.963, -7.112], [0.039, 8.025, -7.095], [-3.971, 12.02, -7.126], [-3.993, 8.026, -7.054], [-5.994, 4.008, -5.688], [2.016, 4.01, -5.661], [2.047, 8.025, -5.686], [-2.003, 3.998, -5.663], [-1.973, 8.033, -5.666], [-2.007, 10.037, -4.256], [-6.022, 6.022, -4.256], [2.007, 6.022, -4.256], [-2.007, 2.007, -4.256], [-2.007, 6.022, -4.256], [0.0, 10.037, -2.844], [-4.015, 6.022, -2.844], [-4.015, 10.037, -2.844], [0.0, 2.007, -2.844], [0.0, 6.022, -2.844], [-4.015, 4.015, -1.422], [-4.015, 8.029, -1.422], [0.0, 0.0, -1.422], [0.0, 4.015, -1.422], [0.0, 8.029, -1.422], [-6.022, 4.015, 0.0], [2.007, 4.015, 0.0], [2.007, 8.029, 0.0], [-2.007, 4.015, 0.0], [-2.007, 8.029, 0.0], [-2.007, 10.037, 1.411], [-6.022, 6.022, 1.411], [2.007, 6.022, 1.411], [-2.007, 2.007, 1.411], [-2.007, 6.022, 1.411], [0.0, 10.037, 2.822], [-4.015, 6.022, 2.822], [-4.015, 10.037, 2.822], [0.0, 2.007, 2.822], [0.0, 6.022, 2.822], [-4.015, 4.015, 4.245], [-4.015, 8.029, 4.245], [0.0, 0.0, 4.245], [0.0, 4.015, 4.245], [0.0, 8.029, 4.245], [-6.028, 4.017, 5.66], [2.008, 4.02, 5.659], [2.004, 8.041, 5.665], [-2.001, 4.025, 5.66], [-2.009, 8.035, 5.671], [-6.023, 6.027, 7.071], [-1.99, 6.025, 7.088], [2.008, 6.028, 7.072], [-2.027, 10.048, 7.089], [-2.018, 2.026, 7.081], [-4.014, 6.0, 8.48], [-0.002, 2.014, 8.482], [0.023, 6.064, 8.503], [-4.031, 2.078, 8.492], [-4.037, 10.022, 8.508], [-0.003, 4.025, 9.884], [-3.963, 7.979, 9.904], [-0.016, 8.118, 9.895], [3.996, 8.04, 9.9], [-4.064, 4.052, 9.986], [-6.023, 8.015, 11.56], [-1.982, 4.178, 11.6], [-1.978, 8.018, 11.552], [2.0, 8.045, 11.604], [-6.115, 3.897, 11.674], [-1.66, 2.066, 13.151], [-6.774, 6.013, 13.203], [-3.577, 9.268, 14.555], [0.468, 4.066, 14.6], [-3.688, 2.758, 14.577], [-0.364, 0.675, 14.854], [-4.822, 5.756, 14.875], [-0.399, 7.32, 14.862], [-2.778, 7.044, 15.662], [-1.391, 9.475, 16.184], [-1.42, 2.88, 16.01], [-5.388, 8.111, 16.194], [-2.157, 5.051, 17.362], [1.823, 6.369, 17.239], [-6.107, 3.729, 17.323], [-3.205, 8.328, 17.931], [-3.295, 1.716, 17.792], [0.657, 3.052, 17.709], [-4.047, 3.962, 19.049], [0.042, 5.346, 18.95], [-4.031, 10.67, 18.843]]}}], "notes_on_the_results": {"notes": ["the search could add or remove atoms at the chemical potentials given, as if from a reservoir, and the interface energy includes what that gained; had the two crystals been their only source, with pure elements left over or the alloy's proportions shifted, the same cells would give 1.05 J/m², or less if those elements reacted in turn", "along (001) this ordered alloy is a stack of pure planes, and the search tried only three of each face's four endings, so which parent compound's layer meets the contact, and a surplus of up to a plane, may come from that limit or from only a slight preference"]}, "run_times": ["structure search with the learned potential PET-MAD, 3 runs (101 to 130 atoms): 300 to 451 s each on 16 vCPUs (AMD EPYC, Intel Xeon).", "r²SCAN relaxation in our DFT code, 3 runs (101 to 130 atoms): 180 to 320 s each on 16 vCPUs (AMD EPYC).", "r²SCAN single point in our DFT code (130 atoms): 2,206 s on 16 vCPUs (AMD EPYC).", "r²SCAN single point in our DFT code, 2 runs (101 to 115 atoms): 158 to 455 s each on 16 vCPUs (AMD EPYC, Intel Xeon)."]}